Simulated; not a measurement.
{"formula": "V2NiAu", "space_group": "P4/mmm", "property": "magnetic ground state among collinear orders", "method": {"name": "r²SCAN", "program": "dft", "known_error": "On metals of V to Ni other than oxides and halides in our tests, it told rightly whether a magnet has a net moment or is an antiferromagnet in 82 of 96, made strong magnets' net moments 14% too large on average, and gave moments to 13 of 22 that have no magnetic order. Its competing phases and elements may have used any of our builds. Put on one zero, their energies agreed within 0.13 meV per atom in nine of ten, but about one magnetic run in fifty ended in another state."}, "notes": ["The moments are spins alone, and a site's is that within a sphere whose radius is about 0.4 of its atom's shortest bond.", "The values with spin–orbit coupling rest on a further run, with no atom moved and the spins started along c. All the others leave it out.", "Plain r²SCAN's moments in the antiferromagnetic metals that we tested were about right where the measured ones are large, but 1 to 2 μB too high where those are about 2 μB or less. Plain r²SCAN also gives moments, small or large, to many metals that have no magnetic order."], "caution": "Some of these results are doubtful; see the notes after them.", "values": {"magnetic_order": "antiferromagnetic", "kind_of_order_is_decided_in_this_method": true, "net_moment_μB_per_formula_unit": 0.0, "site_moments_μB": {"V": [1.33, -1.33]}, "with_spin_orbit": {"sizes_of_spin_moments_μB": {"V": 1.32}}, "without_it_on_the_same_k_points": {"sizes_of_spin_moments_μB": {"V": 1.33}}, "list_of_orders": [{"order": "the ground state's order (spins opposed in all of the V–V pairs at 2.58 Å and none at 4.01 Å)", "energy_meV_per_magnetic_atom": -57}, {"order": "spins opposed in all of the V–V pairs at 2.58 Å and half at 4.01 Å (1.0 μB on V)", "energy_meV_per_magnetic_atom": -39}, {"order": "spins opposed in all of the V–V pairs at 2.58 Å and all at 4.01 Å (0.9 μB on V)", "energy_meV_per_magnetic_atom": -34}, {"order": "spins opposed in half of the V–V pairs at 2.58 Å and all at 4.01 Å", "energy_meV_per_magnetic_atom": -16.1}, {"order": "no moments", "energy_meV_per_magnetic_atom": 0}]}, "structure": {"cell": {"a": 3.686, "c": 4.016}, "sites": [["V", "2e", 0, 0.5, 0.5], ["Ni", "1a", 0, 0, 0], ["Au", "1c", 0.5, 0.5, 0]], "relaxed_in": "r²SCAN", "starting_structure": "a calculated one from the Alexandria database"}, "ground_state": {"method": "r²SCAN", "program": "dft", "energy_above_hull_meV_per_atom": 75}, "notes_on_the_results": {"notes": ["By their coarse meshes of k-points, the list's energies can be several meV off.", "Spins are opposed in all of the V–V pairs at 2.61 Å and in none at 3.69 Å. The spins form alternating (100) layers, 1.8 Å apart.", "This is the lowest state found from nine collinear starts. The list's distances and energies, per V, are from rougher runs with fewer k-points, on the structure relaxed from parallel spins. With the two compared states relaxed and with the full k-points, this state lies 69 meV per V below the state without moments. The list leaves out further states, from −2.4 up."]}}